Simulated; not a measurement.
{"formula": "PbTe", "space_group": "Fm-3m", "property": "doping limits", "method": {"name": "r²SCAN+rVV10 supercells of the charged native defects, at one k-point, corrected for their size, and set against HSE06's band edges", "program": "VASP 6.6.1, with our DFT code for the band edges and the permittivity, and pydefect 0.10.1 for the correction", "known_error": "Where two crystals' limits differed by 0.75 eV or more, the one with the lower value had reached the higher measured carrier density in 26 of 26 p-type pairs, mostly against three oxides, and 36 of 47 n-type ones, and in wide gaps the limits can be too hopeful by 0.7 eV or more."}, "notes": ["A limit is the Fermi level at which the first of these native defects costs nothing, and says nothing of whether a dopant dissolves or is shallow.", "The remaining notes are on the crystal's structure and ground state.", "The ground state's two gaps alone don't show whether spin–orbit coupling has inverted the bands.", "Without spin–orbit coupling, the gap in r²SCAN+rVV10 of a compound of Pb, Bi or Po can be far wider than the real one, as it is in PbTe and Bi₂Te₃.", "With spin–orbit coupling a gap in r²SCAN+rVV10 is usually too narrow, unless the bands are inverted, so it needn't be nearer the real one than the gap without."], "structure": {"cell": {"a": 6.49}, "sites": [["Pb", "4a", 0, 0, 0], ["Te", "4b", 0.5, 0.5, 0.5]], "relaxed_in": "r²SCAN+rVV10", "starting_structure": "a calculated one from the Materials Project"}, "values": {"host_band_gap_eV": 1.15, "p_type_limit_above_valence_band_eV": -0.34, "n_type_limit_below_conduction_band_eV": 0.04, "growth_for_these_limits": "the best for each doping"}, "ground_state": {"method": "r²SCAN+rVV10", "program": "our DFT code", "energy_above_hull_meV_per_atom": 0, "magnetic_order": "none"}, "repeats": [{"of": "the study of doping limits", "report": ["With r²SCAN+rVV10, our DFT code recomputed the defects that set a limit in VASP, or come within 0.15 eV of that, on VASP's structures, with its own PAW files and elemental energies. The conditions of growth, the permittivity and HSE06's shift of the band edges weren't recomputed. Our DFT code's orbitals weren't examined, so VASP's runs decide which states count, and which of them move with a band edge. VASP's values are in brackets. Counted from its band edge into the gap, the p-type limit is −0.35 eV (−0.34) and the n-type limit is 0.04 eV (0.04)."], "run_times": {"this_calculation": ["Our DFT code, r²SCAN+rVV10 single point, 6 runs (1 k-point): from 15 s (54 atoms) to 59 s (54 atoms, charged cell) on 4 vCPUs (AMD EPYC), summing to 4.4 min.", "Our DFT code, r²SCAN+rVV10 single point (55 atoms, 1 k-point, spin-polarised, charged cell): 28 s on 16 vCPUs (AMD EPYC).", "pydefect, finite-size charge corrections, 6 runs: 2 s each on 4 vCPUs (AMD EPYC), summing to 12 s.", "Our DFT code, r²SCAN+rVV10 single point with band energies (2 atoms, 7×7×7 k-mesh, bands at 4 k-points): 5 s on 4 vCPUs (AMD EPYC).", "Together these used 26 vCPU-minutes."]}}], "notes_on_the_results": {"notes": ["The limits are from vacancies of Pb and Te; interstitial Pb and Te; the antisites Te on Pb and Pb on Te. Net charges are in brackets, with any spin. With its electrons paired, each is taken at its usual charges. Unpaired electrons are tried where one of those states has a level for them. A listed state needn't be the defect's stable one anywhere in the gap, and at a high charge may include carriers that the host traps beside it. The supercell has 54 atoms, and its images lie 13.8 Å apart. There, at one mean-value k-point, away from Γ, VASP relaxed 18 defect structures with PBEsol, and then, with r²SCAN+rVV10, each defect's best at each charge that it held. A relaxation stops, often at its first step in the second functional, once it is predicted to gain under 4 meV more in the first or 8 meV in the second, and that gain is counted. One that runs out of steps may have up to 50 meV left. The size correction (after Kumagai and Oba) uses a static permittivity of over 200.", "Aligned by the mean electrostatic potential, HSE06's valence-band top lies 0.13 eV below r²SCAN+rVV10's, and its conduction-band bottom 0.01 eV above r²SCAN+rVV10's, whose gap is 1.02 eV with the supercell's settings. These values leave out spin–orbit coupling, which narrows the ground state's gap by 0.93 eV. The chemical potentials are bounded by the crystal's competing phases, calculated in our DFT code with r²SCAN+rVV10 at 0 K. Any lower form of its own formula is ignored.", "p-type limit: −0.34 eV, counted from the valence-band top into the gap, and so inside the band. Only with the Fermi level there would the Te vacancy (2+) and Te on Pb (2+) cost nothing. This is in the growth that favours p-type doping most, with chemical potentials, counted from the elements at 0 K, of −0.70 eV for Pb and −0.28 eV for Te.", "In that growth, with the Fermi level at the valence-band top, the formation energies, in the order in which the donors would pin it, are 0.68 eV for the Te vacancy (2+), 0.68 eV for Te on Pb (2+), 1.43 eV for interstitial Pb (4+), 1.37 eV for interstitial Pb (3+, spin 1/2), 1.26 eV for interstitial Pb (2+), 1.11 eV for Te on Pb (+, spin 1/2) and 2.36 eV for interstitial Pb (+, spin 1/2). Where a defect costs more at a greater charge, by these energies it never takes that charge with the Fermi level in the gap. Around the Te vacancy (2+), its 6 nearest Pb (at first 3.25 Å away) move about 0.2 Å outwards.", "n-type limit: 0.04 eV, counted from the conduction-band bottom into the gap. With the Fermi level there, the Pb vacancy (2−) costs nothing. By HSE06's edges that is too near the edge to tell whether n-type doping is hindered. This is in the growth that favours n-type doping most, with chemical potentials, counted from the elements at 0 K, of 0.00 eV for Pb and −0.98 eV for Te, in equilibrium with elemental Pb.", "In that growth, with the Fermi level at the conduction-band bottom, the formation energies, in the order in which the acceptors would pin it, are −0.08 eV for the Pb vacancy (2−), 0.14 eV for Pb on Te (2−), 0.83 eV for Pb on Te (−, spin 1/2) and 3.33 eV for interstitial Te (2−). Around the Pb vacancy (2−), its 6 nearest Te (at first 3.25 Å away) move by under 0.05 Å on average.", "The Te vacancy (2−), the Te vacancy (−) and interstitial Te (−) are left out, since each doesn't hold that charge here, and gives electrons to the conduction band or to distant atoms. A hole or an electron in a wide orbital that is made of a band's own states is taken to move with that band's edge from r²SCAN to HSE06. The formation energies above include that change, which is 0.25 eV for interstitial Pb (4+), 0.13 eV for interstitial Pb (3+, spin 1/2) and 0.01 eV for interstitial Pb (+, spin 1/2).", "The remaining notes are on the crystal's structure and ground state.", "The crystal's relaxation began in space group Pnma with 8 atoms in the primitive cell, and ended within 0.03 Å of the higher symmetry of space group Fm-3m."]}, "run_times": {"this_property": ["Our DFT code, r²SCAN single point, 2 runs (2 atoms): 5 s (5×5×5 k-mesh) and 5 s (8×8×8 k-mesh) on 4 vCPUs (AMD EPYC).", "Our DFT code, r²SCAN single point with band energies, 3 runs (2 atoms): from 5 s (7×7×7 k-mesh, bands at 4 k-points) to 6 s (5×5×5 k-mesh, bands at 13 k-points) on 4 vCPUs (AMD EPYC), summing to 17 s.", "Our DFT code, HSE06 single point with band energies (2 atoms, 6×6×6 k-mesh, bands at 1 k-point): 8 s on 16 vCPUs (AMD EPYC).", "Our DFT code, r²SCAN DFPT Γ-point phonons, permittivity and Born charges with their ground state (2 atoms, 7×7×7 k-mesh, 11×11×11 k-mesh for the density and further k-points of its own for the field's response): 56 s on 4 vCPUs (AMD EPYC).", "Our DFT code, r²SCAN DFPT Γ-point phonons with their ground state (2 atoms, 11×11×11 k-mesh): 16 s on 4 vCPUs (AMD EPYC).", "pydefect, finite-size charge corrections, 29 runs: 1 to 3 s each on 4 vCPUs, summing to 51 s.", "Its runs, timed or not, include those on the perfect crystal, and any on an element, but not those behind its hull of competing phases."]}}